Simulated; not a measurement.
{"formula": "MgCo3Ga2", "space_group": "P4/mmm", "property": "optical response and colour of a metal", "method": {"name": "r²SCAN", "program": "dft", "known_error": "In our tests on 21 metals, its reflectance near 633 nm missed the measured one by 4 percentage points in the median, but by 19 to 28 in copper, TiN and AuAl₂, and in an earlier test by 38 in VN."}, "notes": ["The spectrum is that of independent particles, without local fields or spin–orbit coupling. The free electrons' damping isn't calculated, but taken as 0.1 eV. The transitions between bands are smeared by 0.1 eV, and their lifetimes, which would smooth peaks and dips, are left out.", "A reflectance is a flat surface's at normal incidence, and the colour is that of its mirror reflection in daylight. They and ε are means over polarisations. The film is free-standing and has that mean ε, and the sunlight is AM1.5G. The sphere is far smaller than the wavelength, and a value for a range is a mean over photon energy.", "These are the figures of the magnetic order that is given, and can change much with that order. The plasma energy and colour can be far off if the moments are false. Its magnetic order, with its orbitals, has less symmetry than the structure, and so adds to any difference between polarisations. Domains, or warmth, would average that part out.", "The lowest plasmon is taken as the first energy at which ε₁ rises through zero with an ε₂ under 2, or under 5 if that zero is sharp. The strongest peak of energy loss can lie far higher. Over 8 eV ε₁ often grazes zero, so the plasmon can be many eV wide, and another zero could have counted. Its energy hasn't been tested against measurement.", "The remaining notes are on the crystal's structure and ground state.", "r²SCAN puts the magnetic metals Cr, Fe and Co too low in energy beside many of their compounds, so one that has been made can seem unstable, most of all where that element is among its competing phases.", "r²SCAN can give a metal moments that are too large, or that the real one lacks, and can choose the wrong order."], "caution": "The crystal's structure or ground state is in some doubt; see the notes after the results.", "structure": {"cell": {"a": 2.938, "c": 8.676}, "sites": [["Mg", "1a", 0, 0, 0], ["Co", "1d", 0.5, 0.5, 0.5], ["Co", "2h", 0.5, 0.5, 0.1876], ["Ga", "2g", 0, 0, 0.3359]], "relaxed_in": "r²SCAN", "starting_structure": "a calculated one from the Alexandria database"}, "values": {"unscreened_plasma_energy_of_free_electrons_eV": 3.42, "polarisation_of_plasmon_and_onset": "across c", "lowest_plasmon_eV": 17.23, "interband_onset_eV": null, "reflectance_percent": {"450 nm": 48, "550 nm": 52, "633 nm": 53, "650 nm": 54}, "permittivity_at_633_nm": {"ε1": 0.07, "ε2": 19}, "interband_ε2": {"0.5 eV": 29, "0.75 eV": 30, "1 eV": 26, "1.25 eV": 26, "1.5 eV": 25, "2 eV": 19, "3 eV": 9.6, "5 eV": 12}, "colour_CIELAB": {"L*": 77, "a*": 0, "b*": 4, "C*": 4}, "sunlight_absorbed_by_an_opaque_piece_percent": 46, "daylight_through_a_10_nm_film_percent": 26, "width_of_hyperbolic_range_eV": null, "absorption_of_a_small_sphere_in_water_um2_per_um3": {"400 to 700 nm": 18, "700 to 1350 nm": 5.3}, "mean_interband_ε2_from_800_to_2500_nm": 27}, "ground_state": {"method": "r²SCAN", "program": "dft", "energy_above_hull_meV_per_atom": 102, "magnetic_order": "antiferromagnetic"}, "notes_on_the_results": {"notes": ["The free electrons' plasma energy is 3.42 eV (3.6 across c and 3.0 along c). The plasmon is given for light polarised across c, where the crystal conducts best. That polarisation's ε₁ first rises through zero at 0.92 eV, but with an ε₂ of 30 that is too damped to count as a plasmon. The lowest zero that is sharp, or has little loss, is the plasmon at 17.23 eV.", "Up to 8 eV, the mean ε₂ of the transitions between bands has a local peak of 12 at 5.1 eV. For light polarised across c, the ε₂ of the transitions between bands is already over 1 at 0.3 eV, the lowest energy that is looked at, so no onset is given. A clear window, in which it stays under 1 just above the plasmon, is looked for only where the plasmon lies under 5 eV.", "At 633 nm, by axis, ε is 0.91 + 20i across c and −1.6 + 19i along c. Depending on the polarisation, it reflects 53% across c and 54% along c, a contrast of 3 points by the unrounded values.", "The absorption of a small sphere of it in water has no strong, clear peak between 0.5 and 5 eV, but rises to 36 μm² per μm³ by 5 eV. The sphere's plasmon needs ε₁ near −3.5 and a small ε₂.", "From 2.27 eV to 3.28 eV, ε₁ is negative for one polarisation and positive for another, and that is the widest of several such stretches. But to count as hyperbolic it has to be larger in size than ε₂ in both, and no such range is 0.05 eV wide. Within that stretch it comes nearest at 3.10 eV, where ε is −0.82 + 9.1i across c and 1.8 + 8.6i along c.", "The order of its spins splits polarisations that the structure makes alike, so its contrast between polarisations and any hyperbolic range may owe something to that order, and aren't given as values.", "The remaining notes are on the crystal's structure and ground state.", "In its magnetic order, a distortion strains the crystal by up to 2.2%, which is averaged out in the structure that is given."]}, "run_times": {"this_property": ["r²SCAN single point with independent-particle optics (12 atoms, 576 k-points, 166 bands, k·p interpolation between the k-points, spin-polarised): 2.1 min on 16 vCPUs (AMD EPYC)."]}}